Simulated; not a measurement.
{"formula": "Cs2TiCl2F4", "space_group": "C2/m", "property": "effective masses", "method": {"name": "r²SCAN+rVV10 without spin–orbit coupling or phonons, as the bare bands' conductivity masses, averaged over each edge's carriers at 300 K", "program": "The DFT code and BoltzTraP2 26.3.1"}, "notes": ["A carrier's mass is the harmonic mean over directions.", "The distance to the next band is the least at one k-point, among the states within 0.1 eV of the edge.", "Values are capped at 50 mₑ. A heavier mass is only rough, and the interpolation's noise can make it far too light.", "Coordinates of k are in the reciprocal axes of the conventional cell.", "The remaining notes are on the crystal's structure and ground state.", "The gap of a halide in r²SCAN+rVV10 is typically 25 to 35% too narrow, by our tests."], "caution": "Some of these results are doubtful; see the notes after them.", "structure": {"cell": {"a": 10.789, "b": 6.77, "c": 5.603, "beta": 87.58}, "sites": [["Cs", "4i", 0.3501, 0, 0.7565], ["Ti", "2a", 0, 0, 0], ["Cl", "4i", 0.1594, 0, 0.2813], ["F", "8j", 0.0846, 0.1977, 0.83]], "relaxed_in": "r²SCAN+rVV10", "starting_structure": "a calculated one from the Alexandria database"}, "values": {"electron_mass_mₑ": 32, "electron_masses_by_direction_mₑ": {"at 2° from a": 20, "along b": 31, "at 2° from the normal to the ab plane": "over 50"}, "electron_density_of_states_mass_mₑ": 29, "effective_density_of_conduction_states_at_300_K_per_cm3": 4e+21, "conduction_bottom_at": "zone-boundary point k = (0.5, 0.5, 0)", "distance_to_the_next_conduction_band_eV": 0.0, "hole_mass_mₑ": 6.1, "hole_masses_by_direction_mₑ": {"along b": 3.2, "at 6° from the normal to the bc plane": 9.8, "at 6° from c": 13}, "hole_density_of_states_mass_mₑ": 7.2, "effective_density_of_valence_states_at_300_K_per_cm3": 4.9e+20, "valence_top_at": "zone-boundary point k = (0, 0, 0.5)", "distance_to_the_next_valence_band_eV": 0.0}, "ground_state": {"method": "r²SCAN+rVV10", "program": "dft", "energy_above_hull_meV_per_atom": 42, "magnetic_order": "none"}, "notes_on_the_results": {"notes": ["Electrons, whose edge lies at the zone-boundary point k = (0.5, 0.5, 0): 19.9 mₑ at 2° from a, 30.6 along b and 88 at 2° from the normal to the ab plane, with a harmonic mean of 31.8. Their density-of-states mass, with all bands and valleys, is 29.3 mₑ. At the edge's own wavevector, the next band lies 0.10 eV higher. Among the states within 0.1 eV of the edge, that vertical distance falls to zero.", "HSE06 puts the conduction bottom at zone-boundary point k = (0.5, 0.5, 0.5), so the electrons' masses may differ from these."], "on_the_method": {"known_error": "We have no test on bands as narrow as its electrons' and holes', whose masses depend strongly on the functional, and whose real carriers often hop as small polarons."}}, "run_times": {"this_property": ["r²SCAN+rVV10 single point with band energies, 5 runs (9 atoms, 50 k-points): from 8 s (bands at 74 k-points) to 21 s (bands at 320 k-points) on 16 vCPUs (Intel Xeon), summing to 59 s.", "BoltzTraP2, band interpolation and Boltzmann transport (9 atoms, 8 bands, 588 irreducible k-points): 7 s on 4 vCPUs (AMD EPYC).", "Together these used 16 vCPU-minutes."]}}